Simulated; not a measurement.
{"formula": "CaFe4Sb12", "space_group": "Im-3", "property": "relaxed structure and ground state", "method": {"name": "RPBE", "program": "dft", "in_general": "The crystal is relaxed with density functional theory in a plane-wave PAW code, using RPBE, a GGA functional, with spin. DFT starts from a learned potential's guess (PET-MAD or PET-OMat) where that lies near the starting structure, and from the starting structure too where the guess goes far. A few collinear magnetic orders are tried wherever a moment survives, and the relaxation keeps the starting symmetry unless such an order lowers it. All this is at 0 K, for perfectly ordered crystals, without zero-point energy, spin–orbit coupling, a Hubbard U or long-range dispersion forces."}, "structure": {"cell": {"a": 9.276}, "sites": [["Ca", "2a", 0, 0, 0], ["Fe", "8c", 0.25, 0.25, 0.25], ["Sb", "24g", 0, 0.1613, 0.3345]], "relaxed_in": "RPBE", "starting_structure": "a calculated one from the Materials Project", "before_relaxation": {"space_group": "Im-3", "cell": {"a": 9.159}, "sites": [["Ca", "2a", 0, 0, 0], ["Fe", "8c", 0.25, 0.25, 0.25], ["Sb", "24g", 0, 0.1606, 0.3349]]}}, "values": {"volume_Å3_per_atom": 23.47, "density_g_per_cm3": 7.18, "formation_energy_eV_per_atom": -0.11, "band_gap_eV": 0.0, "magnetic_order": "ferromagnetic", "net_spin_moment_μB_per_formula_unit": 1.99, "largest_atomic_spin_moment_μB": 0.66}, "notes_on_the_results": {"notes": ["Relaxed CaFe₄Sb₁₂: space group Im-3, 17 atoms in the primitive cell, 23.47 Å³ per atom, 7.18 g/cm³", "Neighbours: Ca has 12 Sb at 3.44 Å [distorted icosahedron]. Fe has 6 Sb at 2.58 Å [octahedron, angles 85 to 95°]. Sb has 2 Fe at 2.58 Å (128° apart), 2 Sb at 2.99 and 3.07 Å and 1 Ca at 3.44 Å.", "Formation energy: −0.110 eV per atom, from fcc Ca (space group Fm-3m), ferromagnetic bcc Fe (space group Im-3m) and rhombohedral Sb (space group R-3m).", "Magnetism: ferromagnetic, with a net moment of 1.99 μB per formula unit (μ₀M = 0.058 T). The moments within atomic spheres, whose radii are about 0.4 of each atom's shortest bond and so grow with it, are Ca −0.05, Fe 0.66 μB.", "This is the lowest state found from ten collinear starts. On the structure relaxed from parallel spins, rougher runs with fewer k-points give the states these energies in meV per Fe, by the share of Fe–Fe pairs that are opposed: parallel, 0; 1/3 at 4.64 Å and 2/3 at 6.56 Å (0.9 μB on Fe), +5.7; all at 4.64 Å and none at 6.56 Å (0.9 μB on Fe), +8.9; 2/3 at 4.64 Å and 2/3 at 6.56 Å (0.9 μB on Fe), +14.4. With each relaxed and with the full k-points, the best other state lies 4.3 meV per Fe higher. The list leaves out further states, from +18.4 up.", "Band gap (RPBE): none, so it is a metal. The density of states at the Fermi level, averaged over about 0.1 eV, is 0.74 per eV per atom. Its spin polarisation is 99%, in favour of the minority spin. It isn't a half-metal: the majority spin has a gap of 0.24 eV, but the Fermi level lies 0.13 eV below it."]}, "run_times": {"this_calculation": ["RPBE single point, 8 runs (17 atoms): from 7 s (5×5×5 k-mesh, light settings) to 22 s (6×6×6 k-mesh, spin-polarised) on 4 vCPUs (AMD EPYC), summing to 1.9 min.", "RPBE single point, 10 runs (spin-polarised): from 8 s (34 atoms, 54 k-points, light settings) to 37 s (34 atoms, 64 k-points, light settings) on 16 vCPUs, summing to 3.3 min.", "RPBE relaxation, 4 runs (spin-polarised): from 10 s (17 atoms, 5×5×5 k-mesh, 5 steps) to 49 s (34 atoms, 54 k-points, 7 steps) on 16 vCPUs, summing to 2.1 min.", "RPBE single point with band energies, 2 runs (17 atoms, 6×6×6 k-mesh, spin-polarised): 11 s (bands at 13 k-points) and 21 s (bands at 35 k-points) on 16 vCPUs.", "Together these used 1.7 vCPU-hours."]}}